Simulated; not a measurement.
{"formula": "Pd2AuSn4", "space_group": "R-3m", "property": "Mössbauer parameters", "of": {"nucleus": "197Au"}, "method": {"name": "r²SCAN", "program": "dft", "known_error": "Those of linear gold(I) were 11 to 38% too small, and those of square-planar gold(III) up to 1.9 mm/s off, most of all where the measured one is near zero."}, "notes": ["Spin–orbit coupling is left out, which can move the gradients at and beside Au and Sn. In our tests it moved some heavy elements' by next to nothing, and Bi's in Bi₂Se₃ by over half.", "The line was fitted to shifts from −1.47 to +2.45 mm/s, so one outside that range may be further off."], "values": {"sites": {"Au": {"isomer_shift_mm_per_s": null, "quadrupole_splitting_mm_per_s": -2.07, "Vzz_1e21_V_per_m2": -19.5, "asymmetry": 0, "Vzz_axis": "along c (towards a neighbouring Pd)"}}}, "structure": {"cell": {"a": 4.364, "c": 27.99}, "sites": [["Pd", "6c", 0, 0, 0.0994], ["Au", "3a", 0, 0, 0], ["Sn", "6c", 0, 0, 0.1993], ["Sn", "6c", 0, 0, 0.3848]], "relaxed_in": "r²SCAN", "starting_structure": "a calculated one from the Alexandria database"}, "ground_state": {"method": "r²SCAN", "program": "dft", "energy_above_hull_meV_per_atom": 0, "magnetic_order": "none"}, "notes_on_the_results": {"notes": ["The parameters are for atoms at rest. Velocities are for the γ ray of 77.3 keV. The splitting has the sign of eQVzz, for the ground level's tabulated quadrupole moment Q of +547 mb (Stone, IAEA, INDC(NDS)-0833, 2021).", "At Au the isomer shift comes out as +2.89 mm/s.", "By Löwdin's projections in the DFT code, Au's d orbitals hold 9.62 electrons, and dxy + dx²−y² − (dxz + dyz)/2 − dz² is 0.00, with z along the axis of Vzz. These counts move charge from anions to cations, so they compare only between sites with like neighbours, and to about 0.03 electron. A positive imbalance makes Vzz more positive, but uneven p orbitals, which aren't counted, often outweigh it.", "The isomer shift is against a source in Pt, from the density at the nucleus by a straight line that is fitted to the measured shifts of 12 sites. It misses those by nearly a fifth of their range, so the shift isn't given as a value."]}, "run_times": {"this_property": ["r²SCAN single point with electric field gradients (7 atoms, 2,700 k-points): 36 s on 4 vCPUs (Intel Xeon).", "r²SCAN single point with electric field gradients on a coarser k-mesh as a check (7 atoms, 1,350 k-points): 29 s on 4 vCPUs (Intel Xeon).", "r²SCAN single point (7 atoms, 722 k-points): 22 s on 4 vCPUs (AMD EPYC).", "Together these used 5.8 vCPU-minutes."]}}